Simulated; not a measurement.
{"material": "Nb₃Pt on In₂AsP(001)", "family": "metallic compounds on III–V and II–VI semiconductors", "design": {"semiconductor": "In2AsP", "face": "(001)", "contact": "Nb3Pt"}, "name": "Nb₃Pt on In₂AsP(001)", "semiconductor": "In2AsP", "semiconductor_face": "(001)", "contact": "Nb3Pt", "contact_structure": "relaxed from COD 1538015", "contact_space_group": "Pm-3n", "spin": "none, so any magnetic order is left out", "terminating_element": null, "segregated_element": null, "method": "Periodic cells of alternating semiconductor and contact, each with two interfaces and its own orientation of the contact, which takes the strain. The learned potential PET-MAD chose each cell's endings and arrangement. Our DFT code then relaxed all but the semiconductor's middle in r²SCAN (PAW, 480 eV). A barrier joins r²SCAN's Fermi level to the bulk's HSE06 band edges through the electrostatic potential in that middle, with spin–orbit coupling in the valence edge. It and the interface energy are means of the cell's two interfaces. The interface energy is against the bulk semiconductor and the strained contact, whose strain energy is the learned potential's, at the chemical potentials given, which are in the middle of any range that is left free, and against the pure element for any added atoms. That with no reservoir has each cell at the potentials that favour it least, of those that the two crystals allow with the difference between the two mixed elements held as given. A relaxation has settled once its forces are under 0.12 eV/Å and the next step promises under 0.03 eV, or once they are under 0.35 eV/Å and two steps have gained under 0.03 eV.", "check_against_measurements": {"summary": "This method failed its comparison with measurements on such contacts. Against 47 published barriers of cleanly laid contacts on III–V crystals, nearly all pure metals and two on an antimony-covered face, it was 0.30 eV off (root mean square), and 0.19 eV too low on average. The difference between two contacts on one crystal was 0.22 eV off, which is worse than the 0.17 eV of predicting none, though the difference between two semiconductors under one metal did beat that. These compounds, the ordered alloys and interface energies are unchecked. So these values are this method's, and aren't known to be a real contact's.", "properties": {}}, "notes": ["with one cell, the barrier is that of the arrangement found, and another search could give a different one", "arsenic's chemical potential is against its layers as r²SCAN relaxed them, which lie much further apart than in grey arsenic", "every interface is clean and at 0 K; the search lets the outer 3 to 4 Å of each crystal mix, which for a reactive metal can take up most or all of the contact, as that may be only 11 Å thick", "the search is short and can miss the lowest arrangement, and the barriers have no image lowering or band bending", "the k-mesh is shifted to leave out the zone's centre, so states at a band's very edge aren't sampled; a negative barrier means that the Fermi level lies in the band, and its size is rough", "VASP supplied the band edges' small steps from the k-mesh to the true extrema, and the spin–orbit shift", "the two mixed elements' chemical potentials differ as the energies of formation of InAs and InP do, or as nearly as the contact allows", "In₂AsP is an ordered crystal, which stands for the alloy with equal parts"], "caution": "Some of these results are doubtful; see the notes after them.", "electron_barrier_eV": -0.04, "hole_barrier_eV": 0.79, "hse06_band_gap_eV": 0.75, "interface_energy_J_per_m2": 0.37, "interface_energy_with_no_reservoir_J_per_m2": 1.0, "values_are": "means over the cells", "cells_without_a_result": 0, "barrier_standard_error_eV": 0.14, "barrier_standard_error_is": "from the 0.14 eV by which such a contact's cells usually scatter", "chemical_potentials_against_the_elements_eV": {"In": -0.37, "As": -0.39, "P": -0.37, "Nb": -0.3, "Pt": -0.91}, "cells": [{"contact_face": "(110)", "contact_strains_percent": [0.6, -5.1], "area_angstrom2": 108.3, "formula": "As31In54Nb73P30Pt18", "electron_barrier_eV": -0.04, "hole_barrier_eV": 0.79, "interface_energy_J_per_m2": 0.37, "rough_electron_barriers_at_the_semiconductors_upper_and_lower_faces_from_the_field_in_its_middle_eV": [-0.15, 0.07], "k_mesh": [4, 2, 1], "largest_force_eV_per_angstrom": 0.056, "relaxation_settled": true, "thickest_mixed_layer_angstrom": 1.3, "contact_atoms": 91, "contact_atoms_over_3.6_angstrom_from_the_semiconductors": 54, "structure_from_the_learned_potential": {"lattice_angstrom": [[0.0, 8.496, 0.0], [-12.742, 0.0, 0.0], [4.25, -3.944, 42.618]], "species": ["Pt", "Pt", "Pt", "Pt", "Pt", "Pt", "Nb", "Nb", "Nb", "Nb", "Nb", "Nb", "Nb", "Nb", "Nb", "Nb", "Nb", "Nb", "Nb", "Nb", "Nb", "Nb", "Nb", "Nb", "P", "P", "P", "P", "P", "P", "Nb", "As", "In", "In", "In", "In", "In", "In", "As", "As", "As", "As", "As", "As", "In", "In", "In", "In", "In", "In", "P", "P", "P", "P", "P", "P", "In", "In", "In", "In", "In", "In", "As", "As", "As", "As", "As", "As", "In", "In", "In", "In", "In", "In", "P", "P", "P", "P", "P", "P", "In", "In", "In", "In", "In", "In", "As", "As", "As", "As", "As", "As", "In", "In", "In", "In", "In", "In", "P", "P", "P", "P", "P", "P", "In", "In", "In", "In", "In", "In", "As", "As", "As", "As", "As", "As", "In", "In", "In", "In", "In", "In", "P", "P", "P", "P", "P", "P", "In", "In", "In", "In", "In", "In", "As", "As", "As", "As", "As", "As", "Nb", "Nb", "Nb", "Nb", "Nb", "Nb", "Nb", "Nb", "Nb", "Nb", "Nb", "Nb", "Nb", "Nb", "Nb", "Nb", "Nb", "Nb", "Pt", "Pt", "Pt", "Pt", "Pt", "Pt", "Nb", "Nb", "Nb", "Nb", "Nb", "Nb", "Nb", "Nb", "Nb", "Nb", "Nb", "Nb", "Nb", "Nb", "Nb", "Nb", "Nb", "Nb", "Pt", "Pt", "Pt", "Pt", "Pt", "Pt", "Nb", "Nb", "Nb", "Nb", "Nb", "Nb", "Nb", "Nb", "Nb", "Nb", "Nb", "Nb", "Nb", "Nb", "Nb", "Nb", "Nb", "Nb"], "cartesian_positions_angstrom": [[-8.476, 3.89, -17.697], [-8.516, 8.183, -17.676], [-4.259, 6.729, -17.661], [-0.014, 5.382, -17.628], [-4.271, 2.534, -17.606], [-12.75, 1.052, -17.569], [-10.092, 5.986, -16.863], [-6.934, 6.086, -16.842], [-11.187, 3.247, -16.82], [-5.798, 0.318, -16.78], [-1.597, 3.17, -16.748], [-2.672, 0.445, -16.728], [-2.164, 6.07, -15.916], [-8.505, 1.781, -15.78], [-10.628, 0.38, -15.761], [-6.393, 3.203, -15.768], [-4.279, 4.641, -15.62], [-0.022, 7.453, -15.36], [-8.967, 4.583, -14.832], [-12.27, 4.685, -14.772], [-8.004, 7.498, -14.787], [-4.733, 7.409, -14.711], [-3.902, 1.83, -14.654], [-0.389, 1.848, -14.628], [-10.395, 6.657, -14.486], [-10.598, 2.612, -14.441], [-6.489, 5.446, -14.431], [-6.396, 0.996, -14.422], [-2.098, 3.854, -14.405], [-2.253, 8.288, -14.357], [-2.375, 6.02, -13.168], [-12.618, 6.29, -12.773], [-4.462, 3.539, -12.309], [-12.574, 0.43, -12.109], [-8.354, 8.232, -12.079], [-8.62, 4.293, -12.055], [-4.185, 0.362, -11.993], [-0.022, 3.53, -11.952], [-2.292, 4.333, -10.724], [-6.412, 4.201, -10.585], [-2.004, 8.483, -10.542], [-10.484, 0.064, -10.517], [-6.301, 0.031, -10.434], [-10.685, 4.192, -10.399], [-10.641, 6.41, -8.965], [-10.59, 2.103, -8.884], [-6.351, 6.337, -8.969], [-6.385, 2.155, -8.923], [-2.124, 6.368, -8.967], [-2.147, 2.152, -8.997], [-8.495, 6.372, -7.501], [-8.495, 2.124, -7.501], [-4.247, 6.372, -7.501], [-4.247, 2.124, -7.501], [0.0, 6.372, -7.501], [0.0, 2.124, -7.501], [-8.495, 8.496, -6.048], [-8.495, 4.248, -6.048], [-4.247, 8.496, -6.048], [-4.247, 4.248, -6.048], [0.0, 0.0, -6.048], [0.0, 4.248, -6.048], [-10.618, 8.496, -4.501], [-10.618, 4.248, -4.501], [-6.371, 8.496, -4.501], [-6.371, 4.248, -4.501], [-2.124, 8.496, -4.501], [-2.124, 4.248, -4.501], [-10.618, 6.372, -2.952], [-10.618, 2.124, -2.952], [-6.371, 6.372, -2.952], [-6.371, 2.124, -2.952], [-2.124, 6.372, -2.952], [-2.124, 2.124, -2.952], [-8.495, 6.372, -1.5], [-8.495, 2.124, -1.5], [-4.247, 6.372, -1.5], [-4.247, 2.124, -1.5], [0.0, 6.372, -1.5], [0.0, 2.124, -1.5], [-8.495, 8.496, -0.047], [-8.495, 4.248, -0.047], [-4.247, 8.496, -0.047], [-4.247, 4.248, -0.047], [0.0, 0.0, -0.047], [0.0, 4.248, -0.047], [-10.618, 8.496, 1.5], [-10.618, 4.248, 1.5], [-6.371, 8.496, 1.5], [-6.371, 4.248, 1.5], [-2.124, 8.496, 1.5], [-2.124, 4.248, 1.5], [-10.618, 6.372, 3.048], [-10.618, 2.124, 3.048], [-6.371, 6.372, 3.048], [-6.371, 2.124, 3.048], [-2.124, 6.372, 3.048], [-2.124, 2.124, 3.048], [-8.495, 6.372, 4.501], [-8.495, 2.124, 4.501], [-4.247, 6.372, 4.501], [-4.247, 2.124, 4.501], [0.0, 6.372, 4.501], [0.0, 2.124, 4.501], [-8.495, 8.496, 5.954], [-8.495, 4.248, 5.954], [-4.247, 8.496, 5.954], [-4.247, 4.248, 5.954], [0.0, 0.0, 5.954], [0.0, 4.248, 5.954], [-10.618, 8.496, 7.501], [-10.618, 4.248, 7.501], [-6.371, 8.496, 7.501], [-6.371, 4.248, 7.501], [-2.124, 8.496, 7.501], [-2.124, 4.248, 7.501], [-10.622, 6.372, 9.05], [-10.626, 2.125, 9.08], [-6.412, 6.388, 9.013], [-6.385, 2.114, 9.04], [-2.093, 6.356, 9.012], [-2.121, 2.135, 9.04], [-4.252, 6.362, 10.355], [-4.253, 2.112, 10.49], [-8.509, 6.446, 10.543], [-12.734, 6.274, 10.54], [-8.492, 2.026, 10.588], [-12.756, 2.201, 10.591], [-0.241, 8.486, 11.862], [-8.267, 4.234, 11.871], [-4.363, 4.279, 11.9], [-4.147, 8.446, 11.908], [-8.329, 8.419, 12.271], [-0.177, 4.31, 12.27], [-10.763, 8.471, 13.932], [-10.496, 4.225, 13.937], [-2.265, 5.726, 14.003], [-6.26, 6.97, 14.007], [-2.171, 1.393, 14.08], [-6.355, 2.809, 14.081], [-12.31, 2.186, 14.465], [-8.957, 2.016, 14.468], [-0.553, 7.723, 14.611], [-7.972, 4.976, 14.622], [-4.728, 4.852, 14.648], [-3.801, 7.844, 14.651], [-12.761, 4.924, 15.424], [-8.503, 7.776, 15.429], [-10.629, 6.35, 15.607], [-2.138, 3.53, 15.674], [-6.38, 0.67, 15.676], [-4.262, 2.103, 15.7], [-11.171, 0.752, 16.456], [-10.087, 3.445, 16.459], [-1.567, 0.643, 16.574], [-6.948, 3.553, 16.582], [-2.67, 6.381, 16.588], [-5.846, 6.314, 16.592], [-8.514, 1.372, 17.421], [-12.741, 2.827, 17.417], [-12.722, 7.029, 17.445], [-8.534, 5.664, 17.45], [-4.262, 4.227, 17.517], [-4.254, 8.471, 17.518], [-6.939, 7.758, 18.386], [-2.635, 2.091, 18.424], [-11.156, 4.909, 18.358], [-10.104, 7.781, 18.358], [-5.882, 2.106, 18.431], [-1.58, 4.934, 18.381], [-6.396, 4.944, 19.363], [-2.111, 7.757, 19.355], [-10.624, 2.103, 19.317], [-4.254, 6.348, 19.368], [-12.728, 0.676, 19.317], [-8.522, 3.526, 19.326], [-9.04, 6.356, 20.25], [-4.775, 0.681, 20.274], [-0.512, 3.5, 20.24], [-8.003, 0.699, 20.246], [-3.739, 3.514, 20.269], [-12.211, 6.337, 20.246], [-6.4, 2.825, 21.222], [-2.114, 5.625, 21.195], [-10.627, 8.475, 21.194], [-6.393, 7.07, 21.207], [-2.111, 1.382, 21.217], [-10.625, 4.222, 21.208], [-4.782, 4.931, 22.156], [-0.516, 7.743, 22.159], [-9.036, 2.1, 22.175], [-8.001, 4.951, 22.173], [-3.725, 7.756, 22.151], [-12.222, 2.104, 22.164], [-4.255, 2.104, 23.036], [-12.736, 4.934, 23.084], [-8.514, 7.773, 23.09], [-2.128, 3.52, 23.041], [-10.623, 6.349, 23.083], [-6.382, 0.685, 23.04], [-6.952, 3.542, 24.049], [-2.648, 6.332, 24.011], [-11.169, 0.659, 24.006], [-5.853, 6.344, 24.016], [-1.574, 0.665, 24.032], [-10.078, 3.54, 24.04]]}, "structure_relaxed_in_r2scan": {"lattice_angstrom": [[0.0, 8.496, 0.0], [-12.742, 0.0, 0.0], [4.249, -3.958, 42.657]], "species": ["Pt", "Pt", "Pt", "Pt", "Pt", "Pt", "Nb", "Nb", "Nb", "Nb", "Nb", "Nb", "Nb", "Nb", "Nb", "Nb", "Nb", "Nb", "Nb", "Nb", "Nb", "Nb", "Nb", "Nb", "P", "P", "P", "P", "P", "P", "Nb", "As", "In", "In", "In", "In", "In", "In", "As", "As", "As", "As", "As", "As", "In", "In", "In", "In", "In", "In", "P", "P", "P", "P", "P", "P", "In", "In", "In", "In", "In", "In", "As", "As", "As", "As", "As", "As", "In", "In", "In", "In", "In", "In", "P", "P", "P", "P", "P", "P", "In", "In", "In", "In", "In", "In", "As", "As", "As", "As", "As", "As", "In", "In", "In", "In", "In", "In", "P", "P", "P", "P", "P", "P", "In", "In", "In", "In", "In", "In", "As", "As", "As", "As", "As", "As", "In", "In", "In", "In", "In", "In", "P", "P", "P", "P", "P", "P", "In", "In", "In", "In", "In", "In", "As", "As", "As", "As", "As", "As", "Nb", "Nb", "Nb", "Nb", "Nb", "Nb", "Nb", "Nb", "Nb", "Nb", "Nb", "Nb", "Nb", "Nb", "Nb", "Nb", "Nb", "Nb", "Pt", "Pt", "Pt", "Pt", "Pt", "Pt", "Nb", "Nb", "Nb", "Nb", "Nb", "Nb", "Nb", "Nb", "Nb", "Nb", "Nb", "Nb", "Nb", "Nb", "Nb", "Nb", "Nb", "Nb", "Pt", "Pt", "Pt", "Pt", "Pt", "Pt", "Nb", "Nb", "Nb", "Nb", "Nb", "Nb", "Nb", "Nb", "Nb", "Nb", "Nb", "Nb", "Nb", "Nb", "Nb", "Nb", "Nb", "Nb"], "cartesian_positions_angstrom": [[-8.469, 3.904, -17.677], [-8.55, 8.206, -17.673], [-4.242, 6.733, -17.686], [-0.006, 5.378, -17.706], [-4.293, 2.529, -17.616], [-12.719, 1.078, -17.611], [-10.108, 6.014, -16.84], [-6.91, 6.101, -16.835], [-11.187, 3.251, -16.82], [-5.824, 0.322, -16.791], [-1.613, 3.192, -16.737], [-2.66, 0.45, -16.745], [-2.144, 6.056, -15.96], [-8.49, 1.789, -15.773], [-10.63, 0.4, -15.718], [-6.386, 3.227, -15.727], [-4.282, 4.667, -15.616], [-0.016, 7.457, -15.441], [-8.932, 4.614, -14.834], [-12.275, 4.712, -14.796], [-8.012, 7.49, -14.753], [-4.704, 7.436, -14.73], [-3.857, 1.843, -14.688], [-0.38, 1.858, -14.615], [-10.395, 6.68, -14.494], [-10.589, 2.648, -14.463], [-6.461, 5.477, -14.435], [-6.386, 0.993, -14.446], [-2.092, 3.888, -14.4], [-2.217, 8.295, -14.381], [-2.409, 6.046, -13.198], [-12.609, 6.291, -12.776], [-4.433, 3.388, -12.283], [-12.565, 0.437, -12.127], [-8.352, 8.176, -12.022], [-8.609, 4.296, -12.043], [-4.223, 0.112, -12.059], [-0.049, 3.528, -11.995], [-2.318, 4.315, -10.725], [-6.378, 4.202, -10.599], [-2.012, 8.474, -10.575], [-10.5, 0.063, -10.501], [-6.296, 0.028, -10.419], [-10.709, 4.2, -10.424], [-10.641, 6.399, -8.972], [-10.588, 2.118, -8.893], [-6.347, 6.335, -8.977], [-6.388, 2.163, -8.932], [-2.124, 6.37, -8.99], [-2.153, 2.135, -9.022], [-8.495, 6.372, -7.501], [-8.495, 2.124, -7.501], [-4.247, 6.372, -7.501], [-4.247, 2.124, -7.501], [0.0, 6.372, -7.501], [0.0, 2.124, -7.501], [-8.495, 8.496, -6.048], [-8.495, 4.248, -6.048], [-4.247, 8.496, -6.048], [-4.247, 4.248, -6.048], [0.0, 0.0, -6.048], [0.0, 4.248, -6.048], [-10.618, 8.496, -4.501], [-10.618, 4.248, -4.501], [-6.371, 8.496, -4.501], [-6.371, 4.248, -4.501], [-2.124, 8.496, -4.501], [-2.124, 4.248, -4.501], [-10.618, 6.372, -2.952], [-10.618, 2.124, -2.952], [-6.371, 6.372, -2.952], [-6.371, 2.124, -2.952], [-2.124, 6.372, -2.952], [-2.124, 2.124, -2.952], [-8.495, 6.372, -1.5], [-8.495, 2.124, -1.5], [-4.247, 6.372, -1.5], [-4.247, 2.124, -1.5], [0.0, 6.372, -1.5], [0.0, 2.124, -1.5], [-8.495, 8.496, -0.047], [-8.495, 4.248, -0.047], [-4.247, 8.496, -0.047], [-4.247, 4.248, -0.047], [0.0, 0.0, -0.047], [0.0, 4.248, -0.047], [-10.618, 8.496, 1.5], [-10.618, 4.248, 1.5], [-6.371, 8.496, 1.5], [-6.371, 4.248, 1.5], [-2.124, 8.496, 1.5], [-2.124, 4.248, 1.5], [-10.618, 6.372, 3.048], [-10.618, 2.124, 3.048], [-6.371, 6.372, 3.048], [-6.371, 2.124, 3.048], [-2.124, 6.372, 3.048], [-2.124, 2.124, 3.048], [-8.495, 6.372, 4.501], [-8.495, 2.124, 4.501], [-4.247, 6.372, 4.501], [-4.247, 2.124, 4.501], [0.0, 6.372, 4.501], [0.0, 2.124, 4.501], [-8.495, 8.496, 5.954], [-8.495, 4.248, 5.954], [-4.247, 8.496, 5.954], [-4.247, 4.248, 5.954], [0.0, 0.0, 5.954], [0.0, 4.248, 5.954], [-10.618, 8.496, 7.501], [-10.618, 4.248, 7.501], [-6.371, 8.496, 7.501], [-6.371, 4.248, 7.501], [-2.124, 8.496, 7.501], [-2.124, 4.248, 7.501], [-10.619, 6.372, 9.044], [-10.618, 2.124, 9.088], [-6.409, 6.388, 9.024], [-6.393, 2.117, 9.053], [-2.086, 6.355, 9.025], [-2.104, 2.13, 9.054], [-4.248, 6.366, 10.374], [-4.249, 2.119, 10.492], [-8.522, 6.524, 10.525], [-12.716, 6.217, 10.528], [-8.492, 2.113, 10.586], [-12.745, 2.134, 10.59], [-0.181, 8.399, 11.885], [-8.314, 4.342, 11.883], [-4.374, 4.277, 11.916], [-4.134, 8.456, 11.918], [-8.384, 8.502, 12.257], [-0.118, 4.237, 12.264], [-10.747, 8.483, 13.956], [-10.496, 4.211, 13.956], [-2.242, 5.735, 14.017], [-6.274, 6.968, 14.018], [-2.162, 1.413, 14.085], [-6.35, 2.789, 14.089], [-12.331, 2.202, 14.541], [-8.919, 1.998, 14.544], [-0.55, 7.752, 14.637], [-7.957, 4.946, 14.642], [-4.699, 4.845, 14.67], [-3.817, 7.856, 14.667], [-12.774, 4.94, 15.426], [-8.478, 7.757, 15.434], [-10.626, 6.349, 15.684], [-2.14, 3.541, 15.715], [-6.371, 0.661, 15.722], [-4.255, 2.099, 15.689], [-11.175, 0.728, 16.485], [-10.078, 3.472, 16.486], [-1.579, 0.664, 16.582], [-6.931, 3.534, 16.587], [-2.68, 6.371, 16.597], [-5.826, 6.331, 16.598], [-8.531, 1.374, 17.456], [-12.724, 2.825, 17.45], [-12.75, 7.042, 17.481], [-8.497, 5.651, 17.479], [-4.27, 4.225, 17.54], [-4.242, 8.472, 17.544], [-6.908, 7.746, 18.406], [-2.614, 2.094, 18.452], [-11.144, 4.911, 18.382], [-10.103, 7.782, 18.376], [-5.899, 2.11, 18.459], [-1.6, 4.945, 18.402], [-6.381, 4.929, 19.387], [-2.127, 7.769, 19.383], [-10.627, 2.102, 19.341], [-4.251, 6.346, 19.402], [-12.736, 0.678, 19.368], [-8.519, 3.528, 19.373], [-9.036, 6.362, 20.268], [-4.767, 0.699, 20.299], [-0.518, 3.503, 20.269], [-7.981, 0.699, 20.272], [-3.737, 3.502, 20.298], [-12.217, 6.336, 20.262], [-6.408, 2.822, 21.273], [-2.109, 5.637, 21.2], [-10.622, 8.474, 21.188], [-6.393, 7.061, 21.204], [-2.099, 1.381, 21.259], [-10.629, 4.226, 21.21], [-4.756, 4.934, 22.188], [-0.508, 7.74, 22.191], [-9.047, 2.095, 22.191], [-8.001, 4.954, 22.193], [-3.75, 7.757, 22.186], [-12.215, 2.113, 22.205], [-4.248, 2.096, 23.076], [-12.739, 4.918, 23.09], [-8.507, 7.776, 23.083], [-2.144, 3.532, 23.09], [-10.626, 6.352, 23.119], [-6.37, 0.677, 23.085], [-6.935, 3.53, 24.061], [-2.626, 6.333, 24.016], [-11.17, 0.626, 24.022], [-5.866, 6.362, 24.018], [-1.593, 0.674, 24.048], [-10.068, 3.562, 24.06]]}}], "notes_on_the_results": {"notes": ["in cell 1 the two interfaces together are rich in the semiconductor's anions, as the search could choose among a face's endings and add atoms; a real contact with fewer to draw on could have another barrier", "at electron barriers under 0.10 eV the Fermi level is inside r²SCAN's own conduction band, whose electrons may hold the barrier up", "the search could add or remove atoms at the chemical potentials given, as if from a reservoir, and the interface energy includes what that gained; had the two crystals been their only source, with pure elements left over or the alloy's proportions shifted, the same cells would give 1.00 J/m², or less if those elements reacted in turn", "along (001) this ordered alloy is a stack of pure planes, and the search tried only three of each face's four endings, so which parent compound's layer meets the contact, and a surplus of up to a plane, may come from that limit or from only a slight preference"]}, "run_times": ["structure search with the learned potential PET-MAD (206 atoms): 1,273 s on 16 vCPUs (AMD EPYC).", "r²SCAN relaxation in our DFT code (206 atoms): 364 s on 60 vCPUs (AMD EPYC).", "r²SCAN single point in our DFT code (206 atoms): 519 s on 60 vCPUs (AMD EPYC)."]}